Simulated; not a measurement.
{"series": "dissociative adsorption, as the crystal changes (reaction: SiH₄(g) → SiH₃* + H*; face: (001)-2×1; cover of the other sites: none; strain: that of growth on Si; at the two atoms of one dimer (bare Si and bare Ge))", "what_changes": "the crystal", "about": "These values are gathered from the members' own records, and the series may have further members that aren't given here. A pair of members is compared in the methods that have both. The methods disagree on it if two put it in opposite orders, each by more than any stated margin, and it's otherwise too close to tell if one is within that margin. Signs are counted likewise. A percentage is null where the mean size is within the margin. Agreement between methods doesn't show that they're right.", "quantities": [{"quantity": "the barrier from the lowest earlier minimum on the surface to the saddle, in eV", "methods_and_checks": ["Plane-wave PAW DFT on slabs in the DFT code, with no zero-point terms. A learned potential proposed the structures, r²SCAN+rVV10 converged them, and any other method is a single point on those. This sort of step missed our check against measurements. Against 3 measured activation energies of hydrides' and HCl's sticking on Si(001) and Ge(001), with zero-point terms added and the lowest of our mechanisms for each, r²SCAN+rVV10 was off by 0.33 eV on average (98% of their mean size), and too low in each. On the same structures the error was 0.26 eV (77%) in HSE06-D3(BJ), 0.21 eV (62%) in rev-vdW-DF2, 0.19 eV (57%) in RPBE. An apparent activation energy of sticking is only a rough measure of the saddle's energy from the gas. RPBE has no dispersion term, so can put a state that dispersion binds, as it does a large adsorbed molecule, far too high. The methods' agreement is therefore also counted without it."], "members": [{"member": "Si", "r²SCAN+rVV10": 0.38, "HSE06-D3(BJ)": 0.46, "rev-vdW-DF2": 0.46, "RPBE": 0.3}, {"member": "Si₀.₅Ge₀.₅", "note": "Its value was withheld."}, {"member": "Si₀.₇₅Ge₀.₂₅", "r²SCAN+rVV10": 0.4, "HSE06-D3(BJ)": 0.48, "rev-vdW-DF2": 0.48, "RPBE": 0.32}], "agreement": {"margin": 0.03, "all methods but RPBE": {"on_each_member's_sign": {"agree": 2, "disagree": 0}, "on_each_pair's_order": {"agree": 0, "disagree": 0, "too_close_to_tell": 1}}, "all methods": {"on_each_member's_sign": {"agree": 2, "disagree": 0}, "on_each_pair's_order": {"agree": 0, "disagree": 0, "too_close_to_tell": 1}}, "HSE06-D3(BJ) against r²SCAN+rVV10": {"on_each_member's_sign": {"agree": 2, "disagree": 0}, "on_each_pair's_order": {"agree": 0, "disagree": 0, "too_close_to_tell": 1}, "mean_difference": 0.08, "mean_absolute_difference_as_percent_of_the_mean_size": 20.5, "mean_absolute_difference_in_changes_between_members_as_percent_of_their_mean_size": null}, "rev-vdW-DF2 against r²SCAN+rVV10": {"on_each_member's_sign": {"agree": 2, "disagree": 0}, "on_each_pair's_order": {"agree": 0, "disagree": 0, "too_close_to_tell": 1}, "mean_difference": 0.08, "mean_absolute_difference_as_percent_of_the_mean_size": 20.5, "mean_absolute_difference_in_changes_between_members_as_percent_of_their_mean_size": null}, "RPBE against r²SCAN+rVV10": {"on_each_member's_sign": {"agree": 2, "disagree": 0}, "on_each_pair's_order": {"agree": 0, "disagree": 0, "too_close_to_tell": 1}, "mean_difference": -0.08, "mean_absolute_difference_as_percent_of_the_mean_size": 20.5, "mean_absolute_difference_in_changes_between_members_as_percent_of_their_mean_size": null}}}, {"quantity": "the largest rise on the whole way from the reactants to the products, any desorption included, in eV", "methods_and_checks": ["Plane-wave PAW DFT on slabs in the DFT code, with no zero-point terms. A learned potential proposed the structures, r²SCAN+rVV10 converged them, and any other method is a single point on those. This sort of step missed our check against measurements. Against 3 measured activation energies of hydrides' and HCl's sticking on Si(001) and Ge(001), with zero-point terms added and the lowest of our mechanisms for each, r²SCAN+rVV10 was off by 0.33 eV on average (98% of their mean size), and too low in each. On the same structures the error was 0.26 eV (77%) in HSE06-D3(BJ), 0.21 eV (62%) in rev-vdW-DF2, 0.19 eV (57%) in RPBE. An apparent activation energy of sticking is only a rough measure of the saddle's energy from the gas. RPBE has no dispersion term, so can put a state that dispersion binds, as it does a large adsorbed molecule, far too high. The methods' agreement is therefore also counted without it."], "members": [{"member": "Si", "r²SCAN+rVV10": 0.38, "HSE06-D3(BJ)": 0.46, "rev-vdW-DF2": 0.46, "RPBE": 0.43}, {"member": "Si₀.₅Ge₀.₅", "note": "Its value was withheld."}, {"member": "Si₀.₇₅Ge₀.₂₅", "r²SCAN+rVV10": 0.4, "HSE06-D3(BJ)": 0.48, "rev-vdW-DF2": 0.48, "RPBE": 0.5}], "agreement": {"margin": 0.03, "all methods but RPBE": {"on_each_member's_sign": {"agree": 2, "disagree": 0}, "on_each_pair's_order": {"agree": 0, "disagree": 0, "too_close_to_tell": 1}}, "all methods": {"on_each_member's_sign": {"agree": 2, "disagree": 0}, "on_each_pair's_order": {"agree": 0, "disagree": 0, "too_close_to_tell": 1}}, "HSE06-D3(BJ) against r²SCAN+rVV10": {"on_each_member's_sign": {"agree": 2, "disagree": 0}, "on_each_pair's_order": {"agree": 0, "disagree": 0, "too_close_to_tell": 1}, "mean_difference": 0.08, "mean_absolute_difference_as_percent_of_the_mean_size": 20.5, "mean_absolute_difference_in_changes_between_members_as_percent_of_their_mean_size": null}, "rev-vdW-DF2 against r²SCAN+rVV10": {"on_each_member's_sign": {"agree": 2, "disagree": 0}, "on_each_pair's_order": {"agree": 0, "disagree": 0, "too_close_to_tell": 1}, "mean_difference": 0.08, "mean_absolute_difference_as_percent_of_the_mean_size": 20.5, "mean_absolute_difference_in_changes_between_members_as_percent_of_their_mean_size": null}, "RPBE against r²SCAN+rVV10": {"on_each_member's_sign": {"agree": 2, "disagree": 0}, "on_each_pair's_order": {"agree": 0, "disagree": 0, "too_close_to_tell": 1}, "mean_difference": 0.075, "mean_absolute_difference_as_percent_of_the_mean_size": 19.2, "mean_absolute_difference_in_changes_between_members_as_percent_of_their_mean_size": null}}}, {"quantity": "the saddle's energy from the gas, in eV", "methods_and_checks": ["Plane-wave PAW DFT on slabs in the DFT code, with no zero-point terms. A learned potential proposed the structures, r²SCAN+rVV10 converged them, and any other method is a single point on those. This sort of step missed our check against measurements. Against 3 measured activation energies of hydrides' and HCl's sticking on Si(001) and Ge(001), with zero-point terms added and the lowest of our mechanisms for each, r²SCAN+rVV10 was off by 0.33 eV on average (98% of their mean size), and too low in each. On the same structures the error was 0.26 eV (77%) in HSE06-D3(BJ), 0.21 eV (62%) in rev-vdW-DF2, 0.19 eV (57%) in RPBE. An apparent activation energy of sticking is only a rough measure of the saddle's energy from the gas. RPBE has no dispersion term, so can put a state that dispersion binds, as it does a large adsorbed molecule, far too high. The methods' agreement is therefore also counted without it."], "members": [{"member": "Si", "r²SCAN+rVV10": -0.11, "HSE06-D3(BJ)": -0.14, "rev-vdW-DF2": 0.03, "RPBE": 0.43}, {"member": "Si₀.₅Ge₀.₅", "note": "Its value was withheld."}, {"member": "Si₀.₇₅Ge₀.₂₅", "r²SCAN+rVV10": -0.05, "HSE06-D3(BJ)": -0.09, "rev-vdW-DF2": 0.1, "RPBE": 0.5}], "agreement": {"margin": 0.03, "all methods but RPBE": {"on_each_member's_sign": {"agree": 0, "disagree": 1, "too_close_to_tell": 1}, "on_each_pair's_order": {"agree": 1, "disagree": 0}}, "all methods": {"on_each_member's_sign": {"agree": 0, "disagree": 2}, "on_each_pair's_order": {"agree": 1, "disagree": 0}}, "HSE06-D3(BJ) against r²SCAN+rVV10": {"on_each_member's_sign": {"agree": 2, "disagree": 0}, "on_each_pair's_order": {"agree": 1, "disagree": 0}, "mean_difference": -0.035, "mean_absolute_difference_as_percent_of_the_mean_size": 43.8, "mean_absolute_difference_in_changes_between_members_as_percent_of_their_mean_size": 16.7}, "rev-vdW-DF2 against r²SCAN+rVV10": {"on_each_member's_sign": {"agree": 0, "disagree": 1, "too_close_to_tell": 1}, "on_each_pair's_order": {"agree": 1, "disagree": 0}, "mean_difference": 0.145, "mean_absolute_difference_as_percent_of_the_mean_size": 181.3, "mean_absolute_difference_in_changes_between_members_as_percent_of_their_mean_size": 16.7}, "RPBE against r²SCAN+rVV10": {"on_each_member's_sign": {"agree": 0, "disagree": 2}, "on_each_pair's_order": {"agree": 1, "disagree": 0}, "mean_difference": 0.545, "mean_absolute_difference_as_percent_of_the_mean_size": 681.3, "mean_absolute_difference_in_changes_between_members_as_percent_of_their_mean_size": 16.7}}}, {"quantity": "the adsorption energy, in eV", "methods_and_checks": ["Plane-wave PAW DFT on slabs in the DFT code, with no zero-point terms. A learned potential proposed the structures, r²SCAN+rVV10 converged them, and any other method is a single point on those. This sort of step missed our check against measurements. Against 3 measured activation energies of hydrides' and HCl's sticking on Si(001) and Ge(001), with zero-point terms added and the lowest of our mechanisms for each, r²SCAN+rVV10 was off by 0.33 eV on average (98% of their mean size), and too low in each. On the same structures the error was 0.26 eV (77%) in HSE06-D3(BJ), 0.21 eV (62%) in rev-vdW-DF2, 0.19 eV (57%) in RPBE. An apparent activation energy of sticking is only a rough measure of the saddle's energy from the gas. RPBE has no dispersion term, so can put a state that dispersion binds, as it does a large adsorbed molecule, far too high. The methods' agreement is therefore also counted without it."], "members": [{"member": "Si", "r²SCAN+rVV10": -0.49, "HSE06-D3(BJ)": -0.61, "rev-vdW-DF2": -0.43, "RPBE": 0.13}, {"member": "Si₀.₅Ge₀.₅", "note": "Its own record lists a doubt. Its reaction energy is for the product in which SiH₃ goes to the Ge atom and H to the Si atom, and its other values are for a path on which SiH₃ goes to the Si atom and H to the Ge atom.", "r²SCAN+rVV10": -0.46, "HSE06-D3(BJ)": -0.57, "rev-vdW-DF2": -0.39, "RPBE": 0.12}, {"member": "Si₀.₇₅Ge₀.₂₅", "r²SCAN+rVV10": -0.45, "HSE06-D3(BJ)": -0.57, "rev-vdW-DF2": -0.38, "RPBE": 0.17}], "agreement": {"margin": 0.03, "all methods but RPBE": {"on_each_member's_sign": {"agree": 3, "disagree": 0}, "on_each_pair's_order": {"agree": 1, "disagree": 0, "too_close_to_tell": 2}}, "all methods": {"on_each_member's_sign": {"agree": 0, "disagree": 3}, "on_each_pair's_order": {"agree": 1, "disagree": 0, "too_close_to_tell": 2}}, "HSE06-D3(BJ) against r²SCAN+rVV10": {"on_each_member's_sign": {"agree": 3, "disagree": 0}, "on_each_pair's_order": {"agree": 1, "disagree": 0, "too_close_to_tell": 2}, "mean_difference": -0.117, "mean_absolute_difference_as_percent_of_the_mean_size": 25.0, "mean_absolute_difference_in_changes_between_members_as_percent_of_their_mean_size": null}, "rev-vdW-DF2 against r²SCAN+rVV10": {"on_each_member's_sign": {"agree": 3, "disagree": 0}, "on_each_pair's_order": {"agree": 1, "disagree": 0, "too_close_to_tell": 2}, "mean_difference": 0.0667, "mean_absolute_difference_as_percent_of_the_mean_size": 14.3, "mean_absolute_difference_in_changes_between_members_as_percent_of_their_mean_size": null}, "RPBE against r²SCAN+rVV10": {"on_each_member's_sign": {"agree": 0, "disagree": 3}, "on_each_pair's_order": {"agree": 1, "disagree": 0, "too_close_to_tell": 2}, "mean_difference": 0.607, "mean_absolute_difference_as_percent_of_the_mean_size": 130.0, "mean_absolute_difference_in_changes_between_members_as_percent_of_their_mean_size": null}}}, {"quantity": "the reaction energy, in eV", "methods_and_checks": ["Plane-wave PAW DFT on slabs in the DFT code, with no zero-point terms. A learned potential proposed the structures, r²SCAN+rVV10 converged them, and any other method is a single point on those. This sort of step missed our check against measurements. Against 3 measured activation energies of hydrides' and HCl's sticking on Si(001) and Ge(001), with zero-point terms added and the lowest of our mechanisms for each, r²SCAN+rVV10 was off by 0.33 eV on average (98% of their mean size), and too low in each. On the same structures the error was 0.26 eV (77%) in HSE06-D3(BJ), 0.21 eV (62%) in rev-vdW-DF2, 0.19 eV (57%) in RPBE. An apparent activation energy of sticking is only a rough measure of the saddle's energy from the gas. RPBE has no dispersion term, so can put a state that dispersion binds, as it does a large adsorbed molecule, far too high. The methods' agreement is therefore also counted without it."], "members": [{"member": "Si", "r²SCAN+rVV10": -1.96, "HSE06-D3(BJ)": -2.01, "rev-vdW-DF2": -1.67, "RPBE": -1.31}, {"member": "Si₀.₅Ge₀.₅", "note": "Its own record lists a doubt. Its reaction energy is for the product in which SiH₃ goes to the Ge atom and H to the Si atom, and its other values are for a path on which SiH₃ goes to the Si atom and H to the Ge atom.", "r²SCAN+rVV10": -1.86, "HSE06-D3(BJ)": -1.93, "rev-vdW-DF2": -1.52, "RPBE": -1.16}, {"member": "Si₀.₇₅Ge₀.₂₅", "r²SCAN+rVV10": -1.91, "HSE06-D3(BJ)": -1.96, "rev-vdW-DF2": -1.6, "RPBE": -1.24}], "agreement": {"margin": 0.03, "all methods but RPBE": {"on_each_member's_sign": {"agree": 3, "disagree": 0}, "on_each_pair's_order": {"agree": 2, "disagree": 0, "too_close_to_tell": 1}}, "all methods": {"on_each_member's_sign": {"agree": 3, "disagree": 0}, "on_each_pair's_order": {"agree": 2, "disagree": 0, "too_close_to_tell": 1}}, "HSE06-D3(BJ) against r²SCAN+rVV10": {"on_each_member's_sign": {"agree": 3, "disagree": 0}, "on_each_pair's_order": {"agree": 2, "disagree": 0, "too_close_to_tell": 1}, "mean_difference": -0.0567, "mean_absolute_difference_as_percent_of_the_mean_size": 3.0, "mean_absolute_difference_in_changes_between_members_as_percent_of_their_mean_size": 20.0}, "rev-vdW-DF2 against r²SCAN+rVV10": {"on_each_member's_sign": {"agree": 3, "disagree": 0}, "on_each_pair's_order": {"agree": 3, "disagree": 0}, "mean_difference": 0.313, "mean_absolute_difference_as_percent_of_the_mean_size": 16.4, "mean_absolute_difference_in_changes_between_members_as_percent_of_their_mean_size": 50.0}, "RPBE against r²SCAN+rVV10": {"on_each_member's_sign": {"agree": 3, "disagree": 0}, "on_each_pair's_order": {"agree": 3, "disagree": 0}, "mean_difference": 0.673, "mean_absolute_difference_as_percent_of_the_mean_size": 35.3, "mean_absolute_difference_in_changes_between_members_as_percent_of_their_mean_size": 50.0}}}]}